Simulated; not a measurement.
{"formula": "Ca2Au3Sb", "space_group": "Pmm2", "property": "Mössbauer parameters", "of": {"nucleus": "121Sb"}, "method": {"name": "r²SCAN", "program": "dft", "known_error": "In our tests its isomer shifts missed 16 measured ones by 0.5 mm/s on average, and its quadrupole couplings missed 83 measured ones of various elements, three of them Sb's, by 10% in the median."}, "notes": ["The parameters are for atoms at rest. Velocities are for the γ ray of 37.13 keV. The coupling is eQVzz, for the ground level's tabulated quadrupole moment Q of −543 mb (Stone, IAEA, INDC(NDS)-0833, 2021).", "The isomer shift is against InSb, from the density at the nucleus by a straight line that is fitted to the measured shifts of 16 sites. In our tests that line put InSb itself at +0.47 mm/s, and not at zero. How well it ranks similar crystals hasn't been tested.", "Spin–orbit coupling is left out, which can move the gradients at and beside Au and Sb. In our tests it moved some heavy elements' by next to nothing, and Bi's in Bi₂Se₃ by over half.", "Where the asymmetry is near 1, the signs and Vzz's axis say little."], "structure": {"cell": {"a": 3.555, "b": 4.639, "c": 8.463}, "sites": [["Ca", "1a", 0, 0, 0], ["Ca", "1b", 0, 0.5, 0.4511], ["Au", "1c", 0.5, 0, 0.3106], ["Au", "1c", 0.5, 0, 0.6337], ["Au", "1d", 0.5, 0.5, 0.1351], ["Sb", "1d", 0.5, 0.5, 0.8035]], "relaxed_in": "r²SCAN", "starting_structure": "a calculated one, made by putting other elements into a structure from the Materials Project or the Crystallography Open Database and relaxing it with the learned potential PET-OMat"}, "values": {"sites": {"Sb": {"isomer_shift_mm_per_s": 0.08, "quadrupole_coupling_mm_per_s": 6.12, "Vzz_1e21_V_per_m2": -13.9, "asymmetry": 0.93, "Vzz_axis": "along b"}}}, "ground_state": {"method": "r²SCAN", "program": "dft", "energy_above_hull_meV_per_atom": 50, "magnetic_order": "none"}, "notes_on_the_results": {"notes": ["By Löwdin's projections, Sb's valence shell holds 1.68 s and 3.84 p electrons, of which the p orbital along the axis of Vzz holds 1.39 electrons, and the two across it 1.22 each on average. These counts move charge from anions to cations, so they compare only between sites with like neighbours, and to about 0.03 electron. In our tests an imbalance of under 0.2 electron followed the gradient poorly. In a few test crystals an s electron was worth about −19 mm/s of shift, and a p electron +1.", "The remaining notes are on the crystal's structure and ground state.", "Another structure of this formula, one from Alexandria in space group Fmmm, lies 10 meV per atom below the crystal."]}, "run_times": {"this_property": ["r²SCAN single point with electric field gradients (6 atoms, 2,856 k-points): 24 s on 16 vCPUs (AMD EPYC).", "r²SCAN single point with electric field gradients (6 atoms, 1,300 k-points): 38 s on 4 vCPUs (AMD EPYC).", "r²SCAN single point (6 atoms, 630 k-points): 31 s on 4 vCPUs (AMD EPYC).", "Together these used 11 vCPU-minutes."]}}